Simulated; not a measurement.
{"formula": "ScTiSbO6", "space_group": "P-31c", "property": "point defect", "of": {"defect": "Ti vacancy"}, "method": {"name": "r²SCAN supercell at one k-point, searched from several starting structures in PBEsol, corrected for its size, and set against HSE06's band edges", "program": "VASP 6.6.1, with our DFT code for the band edges and the permittivity, and pydefect 0.10.1 for the correction"}, "notes": ["Charges from +4 to −4 were calculated, in a supercell of 72 atoms whose images lie 10.2 Å apart. There, at one mean-value k-point, away from Γ, VASP relaxed 69 defect structures with PBEsol, and then, with r²SCAN, the best at each charge that the defect held. A relaxation stops, often at its first step in the second functional, once it is predicted to gain under 4 meV more in the first or 8 meV in the second, and that gain is counted. One that runs out of steps may have up to 50 meV left. The size correction (after Kumagai and Oba) uses a static permittivity of 27 to 28 by axis.", "At a charge of −2 or above, the vacancy's holes can bond the anions around it in many ways. So further starting structures brought those anions together, or moved one towards the empty site. The most promising new structures, if any, were also relaxed in r²SCAN, and count where it finds them clearly lower. A still lower one isn't ruled out.", "The remaining notes are on the crystal's structure and ground state.", "In a wide-gap oxide of Ti, V, Nb, Ta, Mo or W, the gap in r²SCAN is typically 0 to 15% below the measured edge of absorption, by our tests."], "caution": "Some of these results are doubtful; see the notes after them.", "structure": {"cell": {"a": 5.103, "c": 9.12}, "sites": [["Sc", "2b", 0, 0, 0], ["Ti", "2c", "1/3", "2/3", 0.25], ["Sb", "2d", "2/3", "1/3", 0.25], ["O", "12i", 0.0025, 0.3497, 0.1334]], "relaxed_in": "r²SCAN", "starting_structure": "a calculated one from the Alexandria database"}, "values": {"host_band_gap_eV": 4.44, "stable_charges": null, "transition_levels": [{"charges": "+4/+2", "above_valence_band_eV": null, "below_conduction_band_eV": null}, {"charges": "+2/+1", "above_valence_band_eV": null, "below_conduction_band_eV": null}, {"charges": "+1/-1", "above_valence_band_eV": 1.5, "below_conduction_band_eV": 2.94}, {"charges": "-1/-2", "above_valence_band_eV": 1.54, "below_conduction_band_eV": 2.9}, {"charges": "-2/-4", "above_valence_band_eV": 2.02, "below_conduction_band_eV": 2.42}], "formation_energy_with_fermi_level_at_valence_band_top_eV": {"+4": 3.28, "+3": 4.08, "+2": null, "+1": 5.59, "0": 7.14, "-1": 8.58, "-2": 10.12, "-4": 14.16}, "formation_energy_with_fermi_level_in_mid_gap_eV": 5.29, "growth_for_these_energies": {"favours_the_defect": "most", "chemical_potentials_from_elements_at_0_K_eV": {"Ti": -7.78}, "in_equilibrium_with": ["the phases into which the crystal would decompose, in its place", "O₂ gas at 1000 K and 1 bar", "solid TiO₂ from the Materials Project"]}, "opposite_growth": {"chemical_potentials_from_elements_at_0_K_eV": {"Ti": -5.7}, "in_equilibrium_with": ["the phases into which the crystal would decompose, in its place", "solid TiO₂ from the Materials Project", "solid ScSbO₄ from OQMD", "solid Sb₂O₃ from the Materials Project", "solid Sc₁₁Sb₃O₂₄ (structure by analogy)"], "adds_to_formation_energy_eV": 2.08}, "unpaired_electrons": {"+4": 0, "+2": 0, "+1": 1, "-1": 1, "-2": 0, "-4": 0}}, "ground_state": {"method": "r²SCAN", "program": "our DFT code", "energy_above_hull_meV_per_atom": 58, "magnetic_order": "none"}, "notes_on_the_results": {"notes": ["Aligned by the mean electrostatic potential, HSE06's valence-band top lies 0.73 eV below r²SCAN's, and its conduction-band bottom 0.53 eV above r²SCAN's, whose gap is 3.17 eV with the supercell's settings. These values leave out spin–orbit coupling, which hardly changes the ground state's gap. Unless it is said below, a deep level stays put while those edges move, so its depth changes by that edge's shift.", "The level (+1/−1) takes more than one electron at once, but there the charge 0 lies 0.06 eV higher, so near that a negative U isn't shown. The level (−2/−4) takes more than one electron at once, but there the charge −3 lies 0.01 eV higher with its hole self-trapped (and its self-interaction taken out), so near that a negative U isn't shown.", "At a charge of −4, its 6 nearest O (at first 1.97 Å away) move about 0.2 Å outwards. At a charge of −2, its 6 nearest O (at first 1.97 Å away) move by up to 0.2 Å outwards and 0.2 Å inwards, and two O have formed a bond of 1.49 Å. At a charge of −1, with one unpaired electron and 86% of the atoms' spin on two O, its 6 nearest O (at first 1.97 Å away) move by up to 0.2 Å outwards and 0.3 Å inwards, and two O have formed a bond of 1.35 Å. At a charge of +1, with one unpaired electron and 86% of the atoms' spin on three O, one O atom nearby moves 1.8 Å, into the empty site, and then has 2 O at 1.36 Å. At a charge of +4, one O atom nearby moves 2.0 Å, and then has 1 O at 1.40 Å, while 2 other O atoms move 1.1 to 1.8 Å, and 6 atoms have between them formed 4 O–O bonds of 1.40 to 1.53 Å.", "At a charge of +2 it or the atoms near it can rearrange, but the best such structure that was found misses being stable by 0.34 eV where it comes nearest: one O atom nearby moves 1.4 Å, and then has 2 O at 1.48 Å, while one other O atom moves 0.7 Å, and 5 atoms have between them formed 3 O–O bonds of 1.48 Å.", "These energies put the crystal 58 meV per atom above its competing phases of other formulas, so it is taken as level with them, which narrows the chemical potentials' range or fixes them.", "The following capture's numbers are only for information, and aren't settled, since one of its two states is never stable. At a charge of −3 the defect can capture an electron from the conduction-band bottom, which frees 2.42 eV. The atoms then move, by 2.1 amu^½ Å in mass-weighted distance, and give 1.08 eV to phonons, so the emission peaks at 1.34 eV. Of that relaxation, 0.25 eV is the correction for the cell's size, mostly for the ions' polarisation beyond it. The motion and its forces are only those within the cell. By the forces that set off that motion, the phonons' mean energy is 54 meV, and so the Huang–Rhys factor is 20. That makes the band 0.57 eV wide at half its height in the cold, and 0.64 eV at 300 K. The two states' parabolas cross 0.42 eV up, which is the classical barrier to capture without light. Any error in HSE06's gap passes into these energies. This capture is at the level (−3/−4), 2.01 eV above the valence-band top and 2.42 eV below the conduction-band bottom. That isn't among the levels above, since the state at a charge of −3 misses being stable by 0.01 eV where it comes nearest. In that state the hole traps itself. 69% of its orbital is on one O, with 15% on another O nearby. The first O's bond to Sb, of 1.90 Å, lengthens by 0.09 Å, and its bond to Sc, of 1.93 Å, lengthens by 0.23 Å.", "The closed shell at a charge of +2 came out unstable beside a stable open one, from whose structure it wasn't started. So a lower form or spin of it may have been missed, and its energy and levels aren't settled. With the Fermi level at the valence-band top, Sb on Ti's site and a distant vacancy of Sb together cost 2.4 eV less, so there this vacancy may turn into such a pair.", "These numbers aren't settled, and are only for information. The charges that came out stable are +4, +1, −1, −2 and −4. With the Fermi level at the valence-band top, the formation energy came out at 5.15 eV at a charge of +2. Counted from the valence-band top, the runs put the level (+4/+1) at 0.77 eV.", "With the Fermi level at the valence-band top, the formation energy is 12.15 eV at a charge of −3. By these runs that charge is never stable.", "O₂ is taken as no richer than at 1000 K and 1 bar, and all else is at 0 K. With the Fermi level less than 0.90 eV below the conduction-band bottom its energy is below zero, so it would form until it had pushed the Fermi level back. No growth is in equilibrium with so unstable a crystal. Its own atoms' chemical potentials are on average 0.06 eV higher than those that are used, and one element's may be many times that, which would shift the formation energies, but not the levels.", "The size correction reaches 2.4 eV, so the energy at a charge of −4 is less sure. Only the nearest neighbours are listed, so longer bonds may be left out. In such a compound of Ti, HSE06's gap may be too wide as well as too narrow, and the levels' depths err with it. The edges' error also passes into the formation energies of charged states, and of those with a shallow or localised carrier."], "on_the_method": {"known_error": "This sort of defect wasn't checked systematically, but donors' levels deeper than 0.1 eV were 0.4 eV from measured ones on average, and anion vacancies' 0.6 eV; formation energies were 0.5 eV off for Schottky and Frenkel pairs, nearly all in halides, and a like calculation of neutral oxygen vacancies was 0.8 eV off."}}, "run_times": {"this_property": ["Our DFT code, r²SCAN single point (18 atoms, 48 k-points): 11 s on 4 vCPUs (Intel Xeon).", "Our DFT code, HSE06 single point with band energies (18 atoms, 32 k-points, bands at 1 k-point): 31 s on 16 vCPUs (Intel Xeon).", "Our DFT code, r²SCAN single point with band energies (18 atoms, 144 k-points, bands at 4 k-points): 23 s on 4 vCPUs (Intel Xeon).", "Our DFT code, r²SCAN DFPT Γ-point phonons, permittivity and Born charges with their ground state (18 atoms, 48 k-points, further k-points of its own for the field's response): 26 s on 16 vCPUs (AMD EPYC).", "pydefect, finite-size charge corrections, 75 runs: 2 to 3 s each on 4 vCPUs, summing to 2.6 min.", "Its runs, timed or not, include those on the perfect crystal, and any on an element, but not those behind its hull of competing phases."]}}